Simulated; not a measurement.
{"formula": "Tm", "space_group": "P6_3/mmc", "property": "relaxed structure and ground state", "method": {"name": "revPBE", "program": "our DFT code", "in_general": "The crystal is relaxed with density functional theory in our DFT code, a plane-wave PAW code, using revPBE, a GGA functional, with spin. DFT starts from a learned potential's guess (PET-MAD or PET-OMat) where that lies near the starting structure, and from the starting structure too where the guess goes far. A few collinear magnetic orders are tried wherever a moment survives, and the relaxation keeps the starting symmetry unless such an order lowers it. All this is at 0 K, for perfectly ordered crystals, without zero-point energy, spin–orbit coupling, a Hubbard U or long-range dispersion forces.", "caveats": ["Holding 4f in the core can leave false steps in formation energy against La and Lu, which keep it in the valence. We haven't measured them in revPBE. A frozen 4f shell overstates the lanthanides' contraction. In our r²SCAN tests against measured cells, insulators' volumes were typically 2% too large with Pr or Nd and 1 to 2% too small with Dy to Tm, against 0.5% too large with Y, La or Lu.", "Our PAW files hold the 4f electrons of Tm in the core, as those of a trivalent ion, so its 4f moments and levels are left out unless a method treats that shell by name."]}, "notes": ["Tm is calculated as trivalent, with its 4f electrons held in the core, so their moment and levels are left out. Its PAW file is pslibrary's, regenerated by Quantum ESPRESSO 7.5's atomic code with an added f projector that was set by agreement with VASP.", "Holding 4f in the core can leave false steps in formation energy against La and Lu, which keep it in the valence. We haven't measured them in revPBE. A frozen 4f shell overstates the lanthanides' contraction. In our r²SCAN tests against measured cells, insulators' volumes were typically 2% too large with Pr or Nd and 1 to 2% too small with Dy to Tm, against 0.5% too large with Y, La or Lu."], "values": {"volume_Å3_per_atom": 31.33, "density_g_per_cm3": 8.96, "formation_energy_eV_per_atom": 0.0, "band_gap_eV": 0.0, "magnetic_order_without_4f_moments": "none"}, "structure": {"cell": {"a": 3.597, "c": 5.592}, "sites": [["Tm", "2c", "1/3", "2/3", 0.25]], "relaxed_in": "revPBE", "starting_structure": "a measured one from the Crystallography Open Database", "before_relaxation": {"space_group": "P6_3/mmc", "cell": {"a": 3.543, "c": 5.571}, "sites": [["Tm", "2c", "1/3", "2/3", 0.25]]}}, "measured": ["Measured at an unlisted temperature: a = 3.543 Å and c = 5.571 Å (Harris and Raynor, Journal of the Less-Common Metals 17, 336, 1969; COD 1540058). The relaxed volume is 3.5% larger."], "notes_on_the_results": {"notes": ["Relaxed Tm: space group P6_3/mmc, 2 atoms in the primitive cell, 31.33 Å³ per atom, 8.96 g/cm³", "Neighbours: Tm has 12 Tm (6 at 3.48 and 6 at 3.60 Å) [anticuboctahedron].", "Formation energy: 0.000 eV per atom, from hcp Tm (space group P6_3/mmc).", "Magnetism: no moments. No lower state came from starting with parallel or opposed spins. Tm's 4f moment is left out, since its 4f electrons are held in the core.", "Band gap (revPBE): none, so it is a metal. The density of states at the Fermi level, averaged over about 0.1 eV, is 1.79 per eV per atom."]}, "run_times": {"this_calculation": ["Our DFT code, revPBE single point, 6 runs: from 2 s (2 atoms, 196 k-points, spin-polarised) to 21 s (4 atoms, 576 k-points, spin-polarised, light settings) on 4 vCPUs (AMD EPYC), summing to 58 s.", "Our DFT code, revPBE relaxation, 2 runs (2 atoms): 10 s (1,764 k-points, 6 steps) and 10 s (4,332 k-points, 3 steps) on 4 vCPUs (AMD EPYC).", "Our DFT code, revPBE single point with band energies (2 atoms, 847 k-points, bands at 259 k-points): 3 s on 4 vCPUs (AMD EPYC).", "Together these used 5.4 vCPU-minutes."]}}